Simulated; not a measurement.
{"formula": "Ce3CuSiS7", "space_group": "P6_3", "property": "a calculation that gave no result", "of": {"calculation": "the dielectric response"}, "method": {"name": "the dielectric response, for the crystal as relaxed in r²SCAN", "program": "dft"}, "notes": ["Perturbation theory here doesn't take r²SCAN with spin. So this calculation moves atoms for the vibrations and the Born charges, and takes the electronic permittivity from HSE06, or failing that from PBEsol. It also repeats the whole in PBEsol, for comparison.", "The remaining notes are on the crystal's structure and ground state.", "r²SCAN leaves the 4f electron of trivalent Ce at the Fermi level, which can make an insulator a metal. A partly filled 4f shell has several states in r²SCAN, and a calculation can end in one that is up to 0.1 eV per atom above the lowest.", "r²SCAN can choose the wrong magnetic order, or give one to a crystal that really has none."], "caution": "The crystal's structure or ground state is in some doubt; see the notes after the results.", "structure": {"cell": {"a": 10.251, "c": 5.823}, "sites": [["Ce", "6c", 0.1257, 0.3571, 0], ["Cu", "2a", 0, 0, 0.4729], ["Si", "2b", "1/3", "2/3", 0.5864], ["S", "2b", "1/3", "2/3", 0.2248], ["S", "6c", 0.0865, 0.2483, 0.4834], ["S", "6c", 0.1137, 0.5879, 0.7256]], "relaxed_in": "r²SCAN", "starting_structure": "a calculated one from the Materials Project"}, "ground_state": {"method": "r²SCAN", "program": "dft", "energy_above_hull_meV_per_atom": 0, "magnetic_order": "ferromagnetic", "kind_of_order_is_decided_in_this_method": false}, "notes_on_the_results": {"notes": ["The electrons, or their response, did not reach self-consistency.", "The remaining notes are on the crystal's structure and ground state.", "The magnetic order is undecided, since the runs disagree on how the lowest states rank.", "The magnetic order is in doubt, since the runs that ranked the orders may have filled the orbitals differently.", "Beside the open 4f shell of trivalent Ce, the gap in r²SCAN usually opens at the 4f levels, and one of this size was typically a third of HSE06's in our tests."]}, "run_times": {"this_calculation": ["r²SCAN finite-difference Γ-point phonons with their ground state, with its SCF unconverged, 2 runs (24 atoms, 54 k-points, spin-polarised): 6.5 to 12 min each on 16 vCPUs (Intel Xeon)."]}}